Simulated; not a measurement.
{"formula": "UTe2I2", "space_group": "C2/m", "property": "magnetic ground state among collinear orders", "method": {"name": "r²SCAN+rVV10", "program": "dft", "known_error": "On compounds of Ce, Yb and the actinides in our tests, it told rightly whether a magnet has a net moment or is an antiferromagnet in 29 of 41, and gave moments to 30 of 43 that have no magnetic order. Its competing phases and elements may have used any of our builds. Put on one zero, their energies agreed within 0.13 meV per atom in nine of ten, but about one magnetic run in fifty ended in another state."}, "notes": ["The moments are spins alone, and a site's is that within a sphere whose radius is about 0.4 of its atom's shortest bond.", "The values with spin–orbit coupling rest on a further run, with no atom moved and the spins started along c. All the others leave it out. A small change in an actinide's spin doesn't show that the coupling matters little.", "A partly filled 5f shell has several states in r²SCAN, and a calculation can end in one that is up to 0.1 eV per atom above the lowest, with another gap and another ranking of the magnetic orders.", "The moments on uranium are the spins alone, without the orbital moment, which opposes the spin and is usually as large or larger. The real moments on uranium, and their order, may be quite different, or they may vanish.", "r²SCAN puts the filled 5f levels of uranium too high and the empty ones too low, so the real gap may be much wider than r²SCAN's, as it was by 1.5 to 2 eV in our tests of three dioxides."], "caution": "Some of these results are doubtful; see the notes after them.", "values": {"magnetic_order": "antiferromagnetic", "kind_of_order_is_decided_in_this_method": true, "net_moment_μB_per_formula_unit": 0.0, "site_moments_μB": {"U": [2.19, -2.19], "I": [0.03, -0.03]}, "with_spin_orbit": {"sizes_of_spin_moments_μB": {"U": 2.04}}, "without_it_on_the_same_k_points": {"sizes_of_spin_moments_μB": {"U": 2.19}}, "list_of_orders": [{"order": "the ground state's order (spins opposed in all of the U–U pairs at 4.05 Å, none at 4.86 Å and none at 7.73 Å)", "energy_meV_per_magnetic_atom": -5.0}, {"order": "spins opposed in all of the U–U pairs at 4.05 Å, all at 4.86 Å and all at 7.73 Å", "energy_meV_per_magnetic_atom": -4.8}, {"order": "spins opposed in all of the U–U pairs at 4.05 Å, half at 4.86 Å and none at 7.73 Å", "energy_meV_per_magnetic_atom": -4.6}, {"order": "spins opposed in all of the U–U pairs at 4.05 Å, half at 4.86 Å and all at 7.73 Å", "energy_meV_per_magnetic_atom": -4.5}, {"order": "parallel spins", "energy_meV_per_magnetic_atom": 0}]}, "structure": {"cell": {"a": 7.605, "b": 14.192, "c": 7.727, "beta": 111.9}, "sites": [["U", "4g", 0, 0.1434, 0], ["Te", "4i", 0.1303, 0, 0.3387], ["Te", "4i", 0.3415, 0, 0.1236], ["I", "8j", 0.2282, 0.2071, 0.748]], "relaxed_in": "r²SCAN+rVV10", "starting_structure": "a calculated one, made by putting other elements into a structure from the Materials Project or the Crystallography Open Database and relaxing it with the learned potential PET-OMat"}, "ground_state": {"method": "r²SCAN+rVV10", "program": "dft", "energy_above_hull_meV_per_atom": 7}, "notes_on_the_results": {"notes": ["By their coarse meshes of k-points, the list's energies can be several meV off.", "Spins are opposed in all of the U–U pairs at 4.07 Å and in none at 4.86 Å. The spins form alternating (120) layers, 2.5 Å apart.", "This is the lowest state found from 18 collinear starts. The list's distances and energies, per U, are from rougher runs with fewer k-points, on the structure relaxed from parallel spins. With the two compared states relaxed and with the full k-points, this state lies 5.4 meV per U below parallel spins. The list leaves out further states, from −4.5 up.", "The ground state's band edges weren't searched for again with spin–orbit coupling, so its gap with that may be too wide."]}}